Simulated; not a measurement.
{"formula": "Li2DyYS4", "space_group": "P2/m", "property": "electric field gradients and quadrupole couplings", "method": {"name": "r²SCAN", "program": "our DFT code", "known_error": "In our tests on 74 crystals, 83 quadrupole couplings of various elements lay typically 10% from the measured ones, and within 25% four times in five, though small ones can be far off."}, "notes": ["The gradients are for atoms at rest. Vzz is the tensor's principal value of largest size. A coupling is the size of eQVzz/h, for the isotope's tabulated quadrupole moment Q (Stone, IAEA, INDC(NDS)-0833, 2021). A site's number counts its element's sites in the structure's order.", "Any hyperfine field from the 4f moments of Dy is left out.", "The remaining notes are on the crystal's structure and ground state.", "Dy is calculated as trivalent, with its 4f electrons held in the core, so their moment and levels are left out. Its PAW file is pslibrary's, regenerated with an added f projector that was set by agreement with VASP.", "The gap in r²SCAN is usually too narrow, but the 4f levels that are left out, above all Pr's and Tb's, can really lie inside a wide gap, and make the real one narrower still."], "structure": {"cell": {"a": 6.571, "b": 3.906, "c": 6.765, "beta": 110.06}, "sites": [["Li", "1a", 0, 0, 0], ["Li", "1f", 0, 0.5, 0.5], ["Dy", "1e", 0.5, 0.5, 0], ["Y", "1g", 0.5, 0, 0.5], ["S", "2m", 0.2505, 0, 0.7505], ["S", "2n", 0.2503, 0.5, 0.2498]], "relaxed_in": "r²SCAN", "starting_structure": "a calculated one from the Alexandria database"}, "values": {"sites": {"Li1": {"Vzz_1e21_V_per_m2": 0.024, "asymmetry": 0.02, "Vzz_axis": "at 55° to its shortest bond (to S)", "isotope": "7Li", "quadrupole_coupling_size_MHz": 0.023, "highest_NQR_line_MHz": 0.012}, "Li2": {"Vzz_1e21_V_per_m2": 0.024, "asymmetry": 0.04, "Vzz_axis": "at 55° to its shortest bond (to S)", "isotope": "7Li", "quadrupole_coupling_size_MHz": 0.023, "highest_NQR_line_MHz": 0.011}, "Dy": {"Vzz_1e21_V_per_m2": null}, "Y": {"Vzz_1e21_V_per_m2": 1.03, "asymmetry": 0.02}, "S1": {"Vzz_1e21_V_per_m2": -0.31, "asymmetry": 0.32, "isotope": "33S", "quadrupole_coupling_size_MHz": 0.513, "highest_NQR_line_MHz": 0.261}, "S2": {"Vzz_1e21_V_per_m2": -0.29, "asymmetry": 0.25, "isotope": "33S", "quadrupole_coupling_size_MHz": 0.489, "highest_NQR_line_MHz": 0.247}}}, "ground_state": {"method": "r²SCAN", "program": "our DFT code", "energy_above_hull_meV_per_atom": 0, "magnetic_order_without_4f_moments": "none"}, "notes_on_the_results": {"notes": ["In 10²¹ V/m², Vzz comes out as +2.08 (asymmetry 0.02) at Dy. That isn't given as a value, since the 4f electrons are frozen as a round shell, which leaves out their own gradient."]}, "run_times": {"this_property": ["Our DFT code, r²SCAN single point with electric field gradients (8 atoms, 240 k-points): 13 s on 4 vCPUs (Intel Xeon)."]}}